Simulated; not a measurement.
{"formula": "CaPdGa2", "space_group": "Cmcm", "property": "optical response and colour of a metal", "method": {"name": "r²SCAN", "program": "dft", "known_error": "In our tests on 21 metals, its reflectance near 633 nm missed the measured one by 4 percentage points in the median, but by 19 to 28 in copper, TiN and AuAl₂, and in an earlier test by 38 in VN."}, "notes": ["The spectrum is that of independent particles, without local fields or spin–orbit coupling. The free electrons' damping isn't calculated, but taken as 0.1 eV. The transitions between bands are smeared by 0.1 eV, and their lifetimes, which would smooth peaks and dips, are left out.", "A reflectance is a flat surface's at normal incidence, and the colour is that of its mirror reflection in daylight. They and ε are means over polarisations. The film is free-standing and has that mean ε, and the sunlight is AM1.5G. The sphere is far smaller than the wavelength, and a value for a range is a mean over photon energy. The dip is the lowest clear local minimum from 390 to 750 nm, and its place is only rough.", "The lowest plasmon is taken as the first energy at which ε₁ rises through zero with an ε₂ under 2, or under 5 if that zero is sharp. The strongest peak of energy loss can lie far higher. Over 8 eV ε₁ often grazes zero, so the plasmon can be many eV wide, and another zero could have counted. Its energy hasn't been tested against measurement."], "values": {"unscreened_plasma_energy_of_free_electrons_eV": 5.32, "least_unscreened_plasma_energy_over_polarisations_eV": 4.6, "polarisation_of_plasmon_and_onset": "along c", "lowest_plasmon_eV": 13.0, "interband_onset_eV": null, "reflectance_percent": {"450 nm": 54, "550 nm": 50, "633 nm": 57, "650 nm": 57}, "permittivity_at_633_nm": {"ε1": -4.9, "ε2": 15}, "dip_in_reflectance": {"wavelength_nm": 520, "reflectance_percent": 49}, "interband_ε2": {"0.5 eV": 49, "0.75 eV": 36, "1 eV": 27, "1.25 eV": 23, "1.5 eV": 18, "2 eV": 14, "3 eV": 10, "5 eV": 5.3}, "plasmonic_quality_−ε1/ε2_at_633_nm": 0.34, "colour_CIELAB": {"L*": 77, "a*": 5, "b*": -2, "C*": 6}, "sunlight_absorbed_by_an_opaque_piece_percent": 37, "daylight_through_a_10_nm_film_percent": 31, "width_of_hyperbolic_range_eV": 0.0, "absorption_of_a_small_sphere_in_water_um2_per_um3": {"400 to 700 nm": 20, "700 to 1350 nm": 6.0}, "mean_interband_ε2_from_800_to_2500_nm": 29}, "structure": {"cell": {"a": 4.334, "b": 10.08, "c": 6.943}, "sites": [["Ca", "4c", 0, 0.0736, 0.25], ["Pd", "4c", 0, 0.7898, 0.25], ["Ga", "8f", 0, 0.3588, 0.0574]], "relaxed_in": "r²SCAN", "starting_structure": "a calculated one from the Alexandria database"}, "ground_state": {"method": "r²SCAN", "program": "dft", "energy_above_hull_meV_per_atom": 6, "magnetic_order": "none"}, "notes_on_the_results": {"notes": ["The free electrons' plasma energy is 5.32 eV (5.5 along a, 4.6 along b and 5.8 along c). The plasmon is given for light polarised along c, where the crystal conducts best. That polarisation's ε₁ first rises through zero at 3.03 eV, but with an ε₂ of 8.8 that is too damped to count as a plasmon. The lowest zero that is sharp, or has little loss, is the plasmon at 13.00 eV.", "For light polarised along c, the ε₂ of the transitions between bands is already over 1 at 0.3 eV, the lowest energy that is looked at, so no onset is given. A clear window, in which it stays under 1 just above the plasmon, is looked for only where the plasmon lies under 5 eV.", "At 633 nm, by axis, ε is −3.7 + 9.7i along a, −2.0 + 19i along b and −9.0 + 15i along c. Depending on the polarisation, it reflects 52% along a, 55% along b and 64% along c, a contrast of 12 points.", "The absorption of a small sphere of it in water has no strong, clear peak between 0.5 and 5 eV, but rises to 91 μm² per μm³ by 5 eV. The sphere's plasmon needs ε₁ near −3.5 and a small ε₂.", "From 2.20 eV to 2.60 eV, ε₁ is negative for one polarisation and positive for another, and that is the widest of several such stretches. But to count as hyperbolic it has to be larger in size than ε₂ in both, and no such range is 0.05 eV wide. Within that stretch it comes nearest at 2.44 eV, where ε is 2.5 + 12i along a, −1.8 + 19i along b and −3.6 + 12i along c."]}, "run_times": {"this_property": ["r²SCAN single point with independent-particle optics (8 atoms, 480 k-points, 65 empty bands, k·p interpolation between the k-points): 19 min on 4 vCPUs (AMD EPYC)."]}}